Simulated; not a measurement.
{"formula": "Gd2HfS5", "space_group": "Pnma", "property": "Mössbauer parameters", "of": {"nucleus": "155Gd"}, "method": {"name": "r²SCAN", "program": "dft", "known_error": "In our tests its isomer shifts missed 17 measured ones by 0.02 mm/s on average, of a range of 0.7."}, "notes": ["The parameters are for atoms at rest. Velocities are for the γ ray of 86.5 keV. The coupling is eQVzz, for the ground level's tabulated quadrupole moment Q of +1270 mb (Stone, IAEA, INDC(NDS)-0833, 2021).", "The isomer shift is against a source in SmPd₃, from the density at the nucleus by a straight line that is fitted to the measured shifts of 17 sites. Thirteen of those sites are in closely related silicides, and none is in an oxide. In our tests on three metals, Vzz was 0.4 to 1.6 times the measured one.", "Spin–orbit coupling is left out, which can move the gradients at and beside Gd and Hf. In our tests it moved some heavy elements' by next to nothing, and Bi's in Bi₂Se₃ by over half.", "The gradients are those of the magnetic state, whose order, uneven filling of the orbitals or slight distortion can give a site a gradient or an asymmetry that the structure's symmetry forbids.", "The remaining notes are on the crystal's structure and ground state.", "The gap in r²SCAN is typically 20 to 30% too narrow, by our tests.", "r²SCAN can choose the wrong magnetic order, or give one to a crystal that really has none."], "values": {"sites": {"Gd": {"isomer_shift_mm_per_s": 0.61, "quadrupole_coupling_mm_per_s": 3.41, "Vzz_1e21_V_per_m2": 7.74, "asymmetry": 0.57, "Vzz_axis": "at 53° to its shortest bond (to S)"}}}, "structure": {"cell": {"a": 11.547, "b": 7.815, "c": 7.293}, "sites": [["Gd", "8d", 0.1778, 0.002, 0.0261], ["Hf", "4c", 0.4939, 0.25, 0.0744], ["S", "4c", 0.2067, 0.25, 0.3147], ["S", "4c", 0.318, 0.25, 0.837], ["S", "4c", 0.4959, 0.25, 0.4457], ["S", "8d", 0.0904, 0.0356, 0.662]], "relaxed_in": "r²SCAN", "starting_structure": "a calculated one from the Materials Project"}, "ground_state": {"method": "r²SCAN", "program": "dft", "energy_above_hull_meV_per_atom": 0, "magnetic_order": "antiferromagnetic"}, "notes_on_the_results": {"notes": ["No hyperfine field is given, since in our tests at Eu and Gd its contact part was 3 to 8 times the whole measured field."]}, "run_times": {"this_property": ["r²SCAN single point with electric field gradients (32 atoms, 72 k-points, spin-polarised): 2.4 min on 16 vCPUs (AMD EPYC)."]}}